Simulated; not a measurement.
{"formula": "AgBr", "space_group": "Fm-3m", "property": "an insulator's quasiparticle gap, as photoemission measures it", "method": {"name": "G₀W₀, starting from the crystal as relaxed in r²SCAN", "program": "dft", "settings": {"start": "r²SCAN"}, "as_run": ["G₀W₀ from r²SCAN, by the DFT code, on the structure that r²SCAN relaxed in the DFT code, with the screening's full dependence on frequency and without spin–orbit coupling or phonons."], "by_quantity": ["band gap, least direct gap: G₀W₀ from r²SCAN"], "in_general": "One step of many-body perturbation theory corrects a starting functional's band edges for screened exchange and correlation. Excitons, phonons and spin–orbit coupling, which usually lower absorption edges, are left out. Started from r²SCAN it averaged 0.1 eV above 24 simple solids' measured gaps, and started from HSE06 0.3, scattering by 0.2. Those tests extrapolated the basis, where this calculation takes the DFT code's correction for it, and their errors needn't hold where compact d or f levels form a band edge. The DFT code calculates the quasiparticle levels. Our own scripts extrapolate them in k-points, apply the DFT code's correction for the incomplete basis, interpolate the corrections onto the crystal's denser bands, and for heavy atoms may estimate spin–orbit coupling from its effect in r²SCAN."}, "notes": ["G₀W₀ from r²SCAN, by the DFT code, on the structure that r²SCAN relaxed in the DFT code, with the screening's full dependence on frequency and without spin–orbit coupling or phonons."], "caution": "Some of these results are doubtful; see the notes after them.", "values": {"band_gap_by_G₀W₀_from_r²SCAN_in_eV": 2.61, "least_direct_gap_by_G₀W₀_from_r²SCAN_in_eV": 4.12, "excess_of_the_least_direct_gap_over_the_band_gap_by_G₀W₀_from_r²SCAN_in_eV": 1.51}, "structure": {"cell": {"a": 5.785}, "sites": [["Ag", "4a", 0, 0, 0], ["Br", "4b", 0.5, 0.5, 0.5]], "relaxed_in": "r²SCAN", "starting_structure": "a measured one from the Crystallography Open Database"}, "notes_on_the_results": {"notes": ["Band gap by G₀W₀: 2.61 eV, indirect, from L to Γ. The least direct gap is 4.12 eV, at Γ.", "In r²SCAN, G₀W₀'s two edge states lie 1.29 eV apart. With bare exact exchange in place of r²SCAN's exchange and correlation they would lie 9.1 eV apart, so screening takes back 6.5 eV. The quasiparticles' weights Z are 0.78 at the top and 0.82 at the bottom.", "Convergence: 512 k-points, with the screening and the empty bands cut off at 100 eV, give an unconverged 2.02 eV between the final edge states. Extrapolating the mesh, from 128 and 512 points, changes that by −0.01 eV. The DFT code's own correction for the incomplete basis, taken from two further runs on that finer mesh, one without it and one with it and with the program's own choice of bands and screening cutoff, changes those states' separation by +0.60 eV. The numerical error is about ±0.25 eV, mostly from the basis. That error's share from the basis isn't measured for this crystal, but is taken as 40% of the correction, and at least 0.25 eV.", "G₀W₀ more than doubles r²SCAN's gap, so it depends more than usual on that start. In our tests on 14 such crystals (with an extrapolated basis), a start from HSE06 gave 0.1 to 1.3 eV more, with a median of 0.45. The compact d levels of Ag converge very slowly with the basis in GW, so where they form a band edge, the gap rests on the DFT code's correction for that basis, and may be off by a few tenths of an eV. Spin–orbit coupling narrows r²SCAN's gap by 0.08 eV, and with its effect on each edge G₀W₀ would give about 2.53 eV."], "on_the_method": {"caveats": ["The compact d levels of Ag converge very slowly with the basis in GW, so where they form a band edge, the gap rests on the DFT code's correction for that basis, and may be off by a few tenths of an eV.", "The numerical error is about ±0.25 eV, mostly from the basis. That error's share from the basis isn't measured for this crystal, but is taken as 40% of the correction, and at least 0.25 eV.", "G₀W₀ more than doubles r²SCAN's gap, so it depends more than usual on that start. In our tests on 14 such crystals (with an extrapolated basis), a start from HSE06 gave 0.1 to 1.3 eV more, with a median of 0.45."], "uncertainty_of_the_calculation": {"band gap": "0.25 eV"}}}, "run_times": {"this_calculation": ["G₀W₀@r²SCAN quasiparticle energies with their ground state, 2 runs (2 atoms, 123 bands, 100 eV screening cutoff): 12 s (128 k-points) and 2.1 min (8×8×8 k-mesh) on 4 vCPUs (Intel Xeon).", "G₀W₀@r²SCAN quasiparticle energies without the basis correction, with their ground state (2 atoms, 8×8×8 k-mesh, 123 bands, 100 eV screening cutoff): 22 s on 4 vCPUs (Intel Xeon).", "G₀W₀@r²SCAN quasiparticle energies with the basis correction, with their ground state (2 atoms, 8×8×8 k-mesh, 86 bands, 100 eV screening cutoff): 21 s on 4 vCPUs (Intel Xeon).", "r²SCAN single point with band energies, 2 runs (2 atoms, 6×6×6 k-mesh): 1 s (bands at 10 k-points) and 1 s (bands at 1 k-point) on 4 vCPUs (Intel Xeon).", "r²SCAN+SOC single point with band energies (2 atoms, 6×6×6 k-mesh, with a search for the band edges over many further k-points): 7 s on 4 vCPUs (Intel Xeon).", "Together these used 13 vCPU-minutes."]}}